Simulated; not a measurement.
{"formula": "Bi4GeTe7", "space_group": "P-3m1", "property": "relaxed structure and ground state", "method": {"name": "PBEsol", "program": "VASP 6.6.1", "in_general": "The crystal is relaxed with density functional theory in VASP, a plane-wave PAW code, using PBEsol, a GGA functional, with spin. DFT starts from a learned potential's guess (PET-MAD or PET-OMat) where that lies near the starting structure, and from the starting structure too where the guess goes far. A few collinear magnetic orders are tried wherever a moment survives, and the relaxation keeps the starting symmetry unless such an order lowers it. All this is at 0 K, for perfectly ordered crystals, without zero-point energy, spin–orbit coupling, a Hubbard U or long-range dispersion forces. VASP gives the energies, forces and stresses, and our own optimiser moves the atoms and the cell, with the stress corrected for the finite cutoff.", "caveats": ["Spin–orbit coupling, which is left out, may narrow or close this gap. In our tests on 266 insulators with bismuth, pooled over methods from PBE and r²SCAN to hybrids and G₀W₀, it took 0.45 eV off the gap in the median, and up to 1.7.", "The real crystal has Ge and Bi partly mixed. This is an ordered model of it."]}, "values": {"volume_Å3_per_atom": 32.24, "density_g_per_cm3": 7.73, "formation_energy_eV_per_atom": -0.192, "band_gap_eV": 0.33, "least_direct_gap_eV": 0.33, "magnetic_order": "none"}, "structure": {"cell": {"a": 4.343, "c": 23.684}, "sites": [["Bi", "2d", "1/3", "2/3", 0.1553], ["Bi", "2d", "1/3", "2/3", 0.4142], ["Ge", "1a", 0, 0, 0], ["Te", "1b", 0, 0, 0.5], ["Te", "2c", 0, 0, 0.229], ["Te", "2d", "1/3", "2/3", 0.6596], ["Te", "2d", "1/3", "2/3", 0.9317]], "relaxed_in": "PBEsol", "starting_structure": "a calculated one from the Materials Project", "before_relaxation": {"space_group": "P-3m1", "cell": {"a": 4.383, "c": 24.914}, "sites": [["Bi", "2d", "1/3", "2/3", 0.1505], ["Bi", "2d", "1/3", "2/3", 0.4173], ["Ge", "1a", 0, 0, 0], ["Te", "1b", 0, 0, 0.5], ["Te", "2c", 0, 0, 0.2199], ["Te", "2d", "1/3", "2/3", 0.652], ["Te", "2d", "1/3", "2/3", 0.9335]]}}, "notes_on_the_results": {"notes": ["Relaxed Bi₄GeTe₇: space group P-3m1, 12 atoms in the primitive cell, 32.24 Å³ per atom, 7.73 g/cm³", "Neighbours: Bi1 and Bi2 have 6 Te at 3.05 to 3.24 Å [BiTe₆ octahedron, angles 84 to 93°]. Ge has 6 Te at 2.98 Å [GeTe₆ octahedron, angles 87 to 93°]. Te1 has 6 Bi at 3.23 Å. Te2 and Te3 have 3 Bi at 3.05 to 3.06 Å. Te4 has 3 Ge at 2.98 Å and 3 Bi at 3.24 Å.", "The strongest bonds, judged by their lengths, form layers, and the shortest contact between those is Te–Te at 3.64 Å.", "Formation energy: −0.192 eV per atom, from rhombohedral Bi (space group R-3m), Ge (space group Fd-3m) and trigonal Te (space group P3_121).", "Magnetism: no moments survive from a start with parallel spins.", "Band gap (PBEsol): 0.33 eV, direct, at A. Spin–orbit coupling, which is left out, may narrow or close this gap. In our tests on 266 insulators with bismuth, pooled over methods from PBE and r²SCAN to hybrids and G₀W₀, it took 0.45 eV off the gap in the median, and up to 1.7."]}, "run_times": {"this_calculation": ["VASP, PBEsol single point (12 atoms, 25 k-points, spin-polarised, light settings): 38 s on 16 vCPUs (Intel Xeon).", "The learned potential PET-OMat, finite-difference Hessian to precondition DFT's relaxation, 3 runs (12 atoms): 8 to 11 s each on 4 vCPUs (AMD EPYC), summing to 27 s.", "VASP, PBEsol relaxation, 3 runs (12 atoms): from 90 s (27 k-points, 3 steps) to 4.5 min (27 k-points, 8 steps) on 16 vCPUs, summing to 9.8 min.", "VASP, PBEsol single point with band energies, 2 runs (12 atoms, 98 k-points): 1.7 min (bands at 7 k-points) and 2.7 min (bands at 48 k-points) on 16 vCPUs.", "Together these used 4.0 vCPU-hours."]}}